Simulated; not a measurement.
{"formula": "NiPtAu", "space_group": "I4mm", "property": "plasma frequency and Fermi velocity", "method": {"name": "r²SCAN", "program": "The DFT code and BoltzTraP2 26.3.1", "known_error": "In our tests on 28 metals, its plasma frequencies missed the measured ones by 13% in the median and were mostly too high, most of all in the magnets Fe and FeSn, at 1.7 and 2.6 times the measured."}, "notes": ["BoltzTraP2 interpolated the bands from 546 irreducible k-points. The sums over the Fermi surface are at 300 K, without spin–orbit coupling. The plasma frequency is Drude's, unscreened. All electrons are taken to have one mean free path λ, which isn't calculated. Correlations that make electrons heavier are left out.", "These are the figures of the magnetic order that is given, and can change much with that order.", "The remaining notes are on the crystal's structure and ground state.", "r²SCAN can give a metal moments that are too large, or that the real one lacks, and can choose the wrong order."], "caution": "The crystal's structure or ground state is in some doubt; see the notes after the results.", "values": {"plasma_frequency_eV": 4.23, "rms_fermi_velocity_1e5_m_per_s": 3.6, "resistivity_times_mean_free_path_1e-16_ohm_m2": 12.1, "lowest_plasma_frequency_eV": 3.45, "highest_plasma_frequency_eV": 4.57, "resistivity_times_mean_free_path_along_best_axis_1e-16_ohm_m2": 10.0, "resistivity_times_mean_free_path_along_worst_axis_1e-16_ohm_m2": 20.4}, "structure": {"cell": {"a": 2.794, "c": 11.19}, "sites": [["Ni", "2a", 0, 0, 0], ["Pt", "2a", 0, 0, 0.3535], ["Au", "2a", 0, 0, 0.6626]], "relaxed_in": "r²SCAN", "starting_structure": "a calculated one from the Alexandria database"}, "ground_state": {"method": "r²SCAN", "program": "dft", "energy_above_hull_meV_per_atom": 87, "magnetic_order": "antiferromagnetic", "kind_of_order_is_decided_in_this_method": false}, "notes_on_the_results": {"notes": ["The plasma frequency is 4.57 eV in the ab plane and 3.45 along c, with a root mean square of 4.23. On their own k-mesh, these sums have 0.77 states per eV and atom at the Fermi level.", "The resistivity times λ is 10.0 × 10⁻¹⁶ Ω m² in the ab plane and 20.4 along c, with a harmonic mean of 12.1.", "The remaining notes are on the crystal's structure and ground state.", "The magnetic order is undecided, since the lowest states are too close to rank with confidence."]}, "run_times": {"this_property": ["r²SCAN single point with band energies, 5 runs (6 atoms, 2,304 k-points, spin-polarised): from 20 s (bands at 320 k-points) to 65 s (bands at 546 k-points) on 16 vCPUs, summing to 3.2 min.", "BoltzTraP2, band interpolation and Boltzmann transport, 3 runs (6 atoms, 22 bands): from 16 s (225 irreducible k-points) to 31 s (546 irreducible k-points) on 4 vCPUs (AMD EPYC), summing to 64 s.", "Together these used 56 vCPU-minutes."]}}